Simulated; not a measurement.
{"formula": "SrY2F8", "space_group": "P4/mmm", "property": "effective masses", "method": {"name": "r²SCAN without spin–orbit coupling or phonons, as the bare bands' conductivity masses, averaged over each edge's carriers at 300 K", "program": "The DFT code and BoltzTraP2 26.3.1", "known_error": "We have no test on bands as narrow as its holes', whose masses depend strongly on the functional, and whose real carriers often hop as small polarons, while in our tests the electrons' masses of 12 semiconductors were 8% off HSE06's."}, "notes": ["A carrier's mass is the harmonic mean over directions.", "The distance to the next band is the least at one k-point, among the states within 0.1 eV of the edge.", "The remaining notes are on the crystal's structure and ground state.", "The gap of a halide in r²SCAN is typically 25 to 35% too narrow, by our tests."], "caution": "The crystal's structure or ground state is in some doubt; see the notes after the results.", "values": {"electron_mass_mₑ": 0.95, "electron_masses_by_direction_mₑ": {"in the ab plane": 1.0, "along c": 0.86}, "electron_density_of_states_mass_mₑ": 0.87, "effective_density_of_conduction_states_at_300_K_per_cm3": 2e+19, "conduction_bottom_at": "Γ", "distance_to_the_next_conduction_band_eV": 0.24, "hole_mass_mₑ": 3.2, "hole_masses_by_direction_mₑ": {"in the ab plane": 2.2, "along c": 37}, "hole_density_of_states_mass_mₑ": 4.2, "effective_density_of_valence_states_at_300_K_per_cm3": 2.2e+20, "valence_top_at": "Γ", "distance_to_the_next_valence_band_eV": 0.19}, "structure": {"cell": {"a": 5.383, "c": 5.855}, "sites": [["Sr", "1a", 0, 0, 0], ["Y", "2e", 0, 0.5, 0.5], ["F", "8r", 0.2444, 0.2444, 0.2843]], "relaxed_in": "r²SCAN", "starting_structure": "a calculated one from the Alexandria database"}, "ground_state": {"method": "r²SCAN", "program": "dft", "energy_above_hull_meV_per_atom": 91, "magnetic_order": "none"}, "notes_on_the_results": {"notes": ["The remaining notes are on the crystal's structure and ground state.", "Another structure of this formula, one built by analogy with a form of BaY₂F₈, in space group C2/m, lies 68 meV per atom below the crystal."]}, "run_times": {"this_property": ["r²SCAN single point with band energies, 2 runs (11 atoms, 54 k-points): 8 s (bands at 39 k-points) and 9 s (bands at 45 k-points) on 4 vCPUs (AMD EPYC).", "r²SCAN single point with band energies, 3 runs (11 atoms, 54 k-points): from 4 s (bands at 140 k-points) to 9 s (bands at 320 k-points) on 16 vCPUs (AMD EPYC), summing to 19 s.", "BoltzTraP2, band interpolation and Boltzmann transport (11 atoms, 6 bands, 196 irreducible k-points): 5 s on 4 vCPUs (AMD EPYC).", "Together these used 6.5 vCPU-minutes."]}}